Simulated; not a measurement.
{"formula": "Ra2MnB6O12", "space_group": "R-3", "property": "Bader charges", "method": {"name": "r²SCAN+U (U = 1.7 eV on Mn), with Bader's analysis of the density", "program": "our DFT code", "known_error": "In our tests on over 100 crystals, our DFT code's and VASP's mean charges of an element differed by 0.01 e in the median, and by about 0.3 e at most, in perchlorates, where our DFT code's match a calculation with all the electrons."}, "notes": ["Sites are numbered by element in the order of the structure's list, and are given only where an element's atoms differ by 0.05 e or more.", "A Bader charge is not an oxidation state: in a salt it's usually smaller, and in an alloy it also counts how the atoms share the space.", "Our own script averages the atoms' charges, and gives any maximum of the density on a bond between two like atoms of a non-metal or metalloid to those atoms.", "The values leave out spin–orbit coupling.", "The remaining notes are on the crystal's structure and ground state.", "Nearly all the compounds of Ra from which the hull is built are copies of like elements' compounds, so a missing competing phase is likelier than usual.", "In our tests on oxides of divalent Mn or Ni, the gap in r²SCAN with a U was mostly too narrow, by up to 1.8 eV.", "r²SCAN+U can choose the wrong magnetic order, or give one to a crystal that really has none."], "caution": "The crystal's structure or ground state is in some doubt; see the notes after the results.", "structure": {"cell": {"a": 7.223, "c": 17.085}, "sites": [["Ra", "6c", 0, 0, 0.213], ["Mn", "3a", 0, 0, 0], ["B", "18f", 0.0555, 0.2202, 0.588], ["O", "18f", 0.0121, 0.7664, 0.0813], ["O", "18f", 0.0525, 0.2111, 0.4109]], "relaxed_in": "r²SCAN+U (U = 1.7 eV on Mn)", "starting_structure": "a guess, made by putting other elements into another crystal's structure, with its cell estimated from like compounds, by learned potentials and a fit to DFT's volumes"}, "values": {"mean_charges_e": {"Ra": 1.72, "Mn": 1.6, "B": 2.41, "O": -1.62}, "charges_of_unlike_sites_e": {"O1": -1.59, "O2": -1.65}, "mean_basin_volumes_Å3": {"Ra": 27.2, "Mn": 10.3, "B": 1.6, "O": 15.3}}, "ground_state": {"method": "r²SCAN+U", "program": "our DFT code", "energy_above_hull_meV_per_atom": 0, "magnetic_order": "ferromagnetic", "kind_of_order_is_decided_in_this_method": false}, "notes_on_the_results": {"notes": ["The remaining notes are on the crystal's structure and ground state.", "The magnetic order is undecided, since the lowest states are too close to rank with confidence. The spins lie 7.1 Å or more apart and hardly couple, so they would be paramagnetic at all but the lowest temperatures.", "The gap depends on the order: in r²SCAN+U and on the same k-points, another state, with opposed spins and no net moment, has a gap that is 0.11 eV wider."]}, "run_times": {"this_property": ["Our DFT code, r²SCAN+U single point with Bader charges (21 atoms, 6×6×6 k-mesh, spin-polarised): 17 s on 16 vCPUs (AMD EPYC)."]}}